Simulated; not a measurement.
{"formula": "C3H9AlCl3P", "space_group": "P2_1/m", "property": "refractive index and optical absorption", "method": {"name": "r²SCAN+rVV10 by independent particles, moved to HSE06's gap, without excitons, local fields, phonons or spin–orbit coupling", "program": "dft", "known_error": "In our tests on three crystals of molecules or rare-gas atoms the refractive index was 6 to 9% too high, partly because their relaxed cells are denser than the measured ones."}, "notes": ["The onsets rest on HSE06's gap, which is too narrow in such crystals, and leave out excitons, which lower a real edge and so take back much of that error, or reverse it. In our two tests, that gap lay 0.3 and 0.4 eV above the measured edge of absorption.", "Coordinates of k are in the reciprocal axes of the conventional cell.", "The remaining notes are on the crystal's structure and ground state.", "In a crystal of molecules, the gap in r²SCAN+rVV10 was typically 35 to 45% narrower than by G₀W₀ in our tests."], "values": {"refractive_index_at_long_wavelengths": 1.65, "electronic_permittivity": 2.71, "refractive_index_at_589_nm": 1.67, "refractive_index_at_589_nm_by_polarisation": {"at 11° from c": 1.66, "at 12° from a": 1.67, "along b": 1.67}, "birefringence_at_long_wavelengths": 0.016, "birefringence_at_589_nm": 0.016, "abbe_number": 48, "onset_of_direct_absorption_at_1_per_μm_eV": 7.16, "onset_above_band_gap_eV": 0.37, "onset_of_direct_absorption_at_10_per_μm_eV": 7.18, "direct_absorption_at_589_nm_per_μm": 0, "efficiency_of_an_ideal_solar_cell_0.5_μm_thick_by_direct_absorption_percent": 0.0}, "structure": {"cell": {"a": 6.304, "b": 10.091, "c": 7.616, "beta": 113.31}, "sites": [["Al", "2e", 0.0873, 0.25, 0.0733], ["C", "2e", 0.7654, 0.25, 0.5761], ["C", "4f", 0.2011, 0.1072, 0.7021], ["P", "2e", 0.0599, 0.25, 0.7505], ["H", "2e", 0.7622, 0.25, 0.4318], ["H", "4f", 0.1201, 0.0167, 0.7237], ["H", "4f", 0.1905, 0.1114, 0.5555], ["H", "4f", 0.3236, 0.662, 0.405], ["H", "4f", 0.3819, 0.1066, 0.8013], ["Cl", "2e", 0.7485, 0.25, 0.0738], ["Cl", "4f", 0.2736, 0.0757, 0.2086]], "relaxed_in": "r²SCAN+rVV10", "starting_structure": "a calculated one from the Materials Project"}, "ground_state": {"method": "r²SCAN+rVV10", "program": "dft", "energy_above_hull_meV_per_atom": 0, "magnetic_order": "none"}, "notes_on_the_results": {"notes": ["Every transition is moved up by 0.84 eV, which makes the least direct gap 7.16 eV, as in HSE06. The band gap in HSE06 is 6.79 eV, and without phonons nothing is absorbed between the two.", "The transition across r²SCAN+rVV10's least direct gap, at a point near k = (0.43, 0, −0.27), is weak: its Kane energy 2|p|²/m is 0.79 eV, as a mean over polarisations. The first transition at that point whose mean Kane energy is 1 eV or more lies 0.37 eV higher. But absorption is strong just above that gap, so the transition across the least direct gap doesn't describe the edge.", "Up to 14 eV, the mean ε₂, smoothed by 0.1 eV, has peaks of 2.2 at 7.9 eV, 3.8 at 9.5 eV and 4.5 at 11.6 eV."]}, "run_times": {"this_property": ["HSE06 single point with band energies (34 atoms, 12 k-points, bands at 9 k-points): 18 s on 16 vCPUs (AMD EPYC).", "r²SCAN+rVV10 single point with independent-particle optics (34 atoms, 40 k-points, 154 bands, k·p interpolation between the k-points): 23 s on 16 vCPUs (AMD EPYC).", "r²SCAN+rVV10 single point with independent-particle optics (34 atoms, 40 k-points, 1 k-point for the optics, 68 empty bands): 26 s on 16 vCPUs (Intel Xeon).", "Together these used 18 vCPU-minutes."]}}